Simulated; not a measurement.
{"formula": "Bi3ScS6", "space_group": "R-3", "property": "vacancy", "of": {"defect": "S vacancy", "site": ["S", "18f", 0.0323, 0.1896, 0.8828], "charge": 0}, "method": {"name": "r²SCAN+rVV10 supercell, relaxed in a fixed cell", "program": "dft", "known_error": "In 25 pure metals the vacancy's energy was 0.3 eV from the measured one on average and up to 1.1 eV off, and five vacancies other than O's in compounds with a gap were 0.2 to 1.1 eV too low; no alloy or metallic compound was checked, and of magnetic compounds only two oxides, whose O vacancies were 0.3 and 0.9 eV too high."}, "notes": ["It is in a supercell of 60 atoms that repeats every 11.7 Å.", "In the compound the chemical potential of S is at most its element's, and wherever it is lower, the vacancy costs less by as much.", "Only the neutral defect was calculated, though in a crystal with a gap a charged one may cost less.", "An element's sites are numbered in the order in which the structure lists them.", "The values leave out spin–orbit coupling.", "The remaining notes are on the crystal's structure and ground state.", "Without spin–orbit coupling, the gap in r²SCAN+rVV10 of a compound of Pb, Bi or Po can be far wider than the real one, as it is in PbTe and Bi₂Te₃.", "With spin–orbit coupling a gap in r²SCAN+rVV10 is usually too narrow, so it needn't be nearer the real one than the gap without."], "values": {"formation_energy_with_its_atom_put_in_its_element_eV": 2.29, "the_same_with_no_atom_moved_eV": 2.9, "element_as": "orthorhombic S₈ (space group Fddd)", "change_of_net_moment_muB": 0.0}, "structure": {"cell": {"a": 11.742, "c": 13.084}, "sites": [["Bi", "18f", 0.0562, 0.2656, 0.1986], ["Sc", "3a", 0, 0, 0], ["Sc", "3b", 0, 0, 0.5], ["S", "18f", 0.0297, 0.1985, 0.3957], ["S", "18f", 0.0323, 0.1896, 0.8828]], "relaxed_in": "r²SCAN+rVV10", "starting_structure": "a calculated one from the Alexandria database"}, "ground_state": {"method": "r²SCAN+rVV10", "program": "dft", "energy_above_hull_meV_per_atom": 62, "magnetic_order": "none"}, "notes_on_the_results": {"notes": ["Of the sites that DFT relaxed, the cheapest is S2.", "Relaxing moves the nearest atoms: 1 Sc by 0.29 Å outwards; 3 Bi by between 0.75 Å inwards and 0.15 Å outwards. The only distance that shortens by 0.4 Å or more, to under 3.6 Å, is Bi–Bi, from 4.93 to 3.52 Å.", "The crystal's gap in r²SCAN+rVV10 is 1.93 eV, and the vacancy leaves 2.0 electrons in it, about 0.4 eV above the valence band.", "A learned potential (PET-OMat) gave DFT its first guesses. It also pushed the atoms around this vacancy to look for other minima, and the lowest that it reached in that way led DFT to the form that counts. Such a search can miss a still lower one. From the undistorted crystal, DFT reached the same energy. Also relaxed: S1, 0.09 eV higher (its largest move is Bi's 0.61 Å, its shortest new contact is Bi–Bi at 3.47 Å and its highest filled level lies about 0.7 eV above the valence band); S2 from its first guess, 0.19 eV higher (its largest move is Bi's 0.47 Å, its shortest new contact is Bi–Bi at 3.46 Å and its highest filled level lies about 0.9 eV above the valence band)."]}, "run_times": {"this_property": ["The learned potential PET-OMat, relaxations of a supercell with a vacancy (59 atoms, 2 defect positions): 73 s on 16 vCPUs (AMD EPYC).", "r²SCAN+rVV10 relaxation in a fixed cell, 7 runs (9 k-points): from 42 s (60 atoms, 6 steps) to 88 s (59 atoms, 12 steps) on 16 vCPUs (AMD EPYC), summing to 7.6 min.", "r²SCAN+rVV10 single point, 17 runs: from 13 s (20 atoms, 36 k-points) to 59 s (59 atoms, 9 k-points, spin-polarised) on 16 vCPUs (AMD EPYC), summing to 12 min.", "r²SCAN+rVV10 single point (20 atoms, 27 k-points): 10 s on 4 vCPUs (AMD EPYC).", "Together these used 5.6 vCPU-hours.", "Its runs, timed or not, include those on the perfect crystal, but not any shared ones behind its element's energy."]}}